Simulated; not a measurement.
{"formula": "Ba2Pd5Au5", "space_group": "Pmmm", "property": "optical response and colour of a metal", "method": {"name": "r²SCAN", "program": "dft", "known_error": "In our tests on 21 metals, its reflectance near 633 nm missed the measured one by 4 percentage points in the median, but by 19 to 28 in copper, TiN and AuAl₂, and in an earlier test by 38 in VN."}, "notes": ["The spectrum is that of independent particles, without local fields or spin–orbit coupling. The free electrons' damping isn't calculated, but taken as 0.1 eV. The transitions between bands are smeared by 0.1 eV, and their lifetimes, which would smooth peaks and dips, are left out.", "A reflectance is a flat surface's at normal incidence, and the colour is that of its mirror reflection in daylight. They and ε are means over polarisations. The film is free-standing and has that mean ε, and the sunlight is AM1.5G. The sphere is far smaller than the wavelength, and a value for a range is a mean over photon energy.", "r²SCAN puts the filled d bands of Au too high, so any transitions from them begin too low, in a true metal by some tenths of an eV.", "The lowest plasmon is taken as the first energy at which ε₁ rises through zero with an ε₂ under 2, or under 5 if that zero is sharp. The strongest peak of energy loss can lie far higher. Over 8 eV ε₁ often grazes zero, so the plasmon can be many eV wide, and another zero could have counted. Its energy hasn't been tested against measurement."], "structure": {"cell": {"a": 4.431, "b": 5.692, "c": 9.884}, "sites": [["Ba", "1a", 0, 0, 0], ["Ba", "1g", 0, 0.5, 0.5], ["Pd", "1d", 0.5, 0, 0.5], ["Pd", "4v", 0.5, 0.2484, 0.2498], ["Au", "1f", 0.5, 0.5, 0], ["Au", "2q", 0, 0, 0.3334], ["Au", "2r", 0, 0.5, 0.1736]], "relaxed_in": "r²SCAN", "starting_structure": "a calculated one from the Open Quantum Materials Database"}, "values": {"unscreened_plasma_energy_of_free_electrons_eV": 3.8, "least_unscreened_plasma_energy_over_polarisations_eV": 2.73, "polarisation_of_plasmon_and_onset": "along a", "lowest_plasmon_eV": 23.26, "interband_onset_eV": null, "reflectance_percent": {"450 nm": 53, "550 nm": 52, "633 nm": 54, "650 nm": 54}, "permittivity_at_633_nm": {"ε1": 2.4, "ε2": 20}, "interband_ε2": {"0.5 eV": 12, "0.75 eV": 17, "1 eV": 19, "1.25 eV": 19, "1.5 eV": 21, "2 eV": 20, "3 eV": 11, "5 eV": 5.4}, "colour_CIELAB": {"L*": 78, "a*": 1, "b*": 0, "C*": 1}, "sunlight_absorbed_by_an_opaque_piece_percent": 47, "daylight_through_a_10_nm_film_percent": 25, "width_of_hyperbolic_range_eV": 0.0, "absorption_of_a_small_sphere_in_water_um2_per_um3": {"400 to 700 nm": 16, "700 to 1350 nm": 4.2}, "mean_interband_ε2_from_800_to_2500_nm": 18}, "ground_state": {"method": "r²SCAN", "program": "dft", "energy_above_hull_meV_per_atom": 0, "magnetic_order": "none"}, "notes_on_the_results": {"notes": ["The free electrons' plasma energy is 3.80 eV (5.3 along a, 2.8 along b and 2.7 along c). The plasmon is given for light polarised along a, where the crystal conducts best. That polarisation's ε₁ first rises through zero at 6.56 eV, but with an ε₂ of 2.6 that is too damped to count as a plasmon. With such a loss a zero counts only if its width is under a fifth of its energy, and this one's width is 2.61 eV. The lowest zero that is sharp, or has little loss, is the plasmon at 23.26 eV.", "Up to 8 eV, the mean ε₂ of the transitions between bands has a local peak of 21 at 1.5 eV. For light polarised along a, the ε₂ of the transitions between bands is already over 1 at 0.3 eV, the lowest energy that is looked at, so no onset is given. A clear window, in which it stays under 1 just above the plasmon, is looked for only where the plasmon lies under 5 eV.", "At 633 nm, by axis, ε is −6.2 + 18i along a, 5.5 + 20i along b and 7.9 + 23i along c. Depending on the polarisation, it reflects 60% along a, 50% along b and 52% along c, a contrast of 10 points.", "The absorption of a small sphere of it in water has no strong, clear peak between 0.5 and 5 eV, but rises to 70 μm² per μm³ by 5 eV. The sphere's plasmon needs ε₁ near −3.5 and a small ε₂.", "From 0.60 eV to 2.95 eV, ε₁ is negative for one polarisation and positive for another, and that is the widest of several such stretches. But to count as hyperbolic it has to be larger in size than ε₂ in both, and no such range is 0.05 eV wide. Within that stretch it comes nearest at 0.69 eV, where ε is −21 + 41i along a, 5.4 + 11i along b and 5.3 + 9.8i along c."]}, "run_times": {"this_property": ["r²SCAN single point with independent-particle optics (12 atoms, 252 k-points, 126-point k-mesh for the optics, 211 bands, k·p interpolation between the k-points): 3.5 min on 4 vCPUs (AMD EPYC)."]}}